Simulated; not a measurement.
{"formula": "Ba3Ag2In4", "space_group": "C2/m", "property": "relaxed structure and formation energy", "method": {"name": "r²SCAN", "program": "dft", "known_error": "On alloys and other crystals with few anions or none in our tests, it missed measured formation enthalpies by 0.05 eV per atom and volumes by 1.5% on average. Its competing phases and elements may have used any of our builds. Put on one zero, their energies agreed within 0.13 meV per atom in nine of ten, but about one magnetic run in fifty ended in another state."}, "notes": ["A learned potential took the relaxation's first steps, and DFT finished it. No distortion of lower symmetry was looked for, except any that an order of spins or orbitals brings, so the crystal may be unstable against one.", "The hull is built from a list of measured and predicted phases of these elements, in the same method. Most of those were relaxed by a learned potential and then loosely by DFT, which in a few left the potential's cell as it was.", "In our tests the cohesive energies of 22 transition metals missed by 0.4 eV per atom on average, and a compound carries its elements' errors in proportion.", "The states at the Fermi level are averaged over about 0.1 eV.", "A label such as Ba1 counts that element's sites, in the structure's order.", "The formation energy is relative to bcc Ba, fcc Ag and tetragonal In."], "values": {"formation_energy_eV_per_atom": -0.445, "energy_above_hull_meV_per_atom": 88, "cohesive_energy_eV_per_atom": 2.83, "band_gap_eV": 0.0, "states_at_fermi_level_per_eV_per_atom": 0.66, "unenhanced_sommerfeld_coefficient_mJ_per_K2_per_mol_of_atoms": 1.56, "density_g_per_cm3": 6.19, "volume_Å3_per_atom": 32.42, "magnetic_order": "none", "dimensions_of_bonding": 3, "is_polar": false, "nearest_neighbours_Å": {"Ag–In": 2.78, "Ba–Ag": 3.4, "Ba–In": 3.51}, "neighbours": {"Ba1": "8 In (2 at 3.51, 4 at 3.57 and 2 at 4.19 Å) and 4 Ba at 4.39 Å", "Ba2": "4 Ag (1 at 3.40, 2 at 3.55 and 1 at 3.81 Å), 8 In at 3.60 to 3.73 Å and 3 Ba (1 at 4.25 and 2 at 4.39 Å)", "Ag": "4 In (1 at 2.78, 2 at 2.88 and 1 at 2.94 Å) and 4 Ba (1 at 3.40, 2 at 3.55 and 1 at 3.81 Å)", "In1": "3 Ag (2 at 2.88 and 1 at 2.94 Å), 1 In at 3.31 Å and 6 Ba (1 at 3.60, 4 at 3.72 and 1 at 4.19 Å) [2 more In at 4.08 Å]", "In2": "1 Ag at 2.78 Å, 2 In at 3.12 Å and 6 Ba at 3.51 to 3.73 Å"}, "lowest_mixture_of_other_formulas": [{"formula": "BaIn2", "space_group": "Imma", "share_of_atoms": 0.667, "formation_energy_eV_per_atom": -0.655, "structure_is_from": "the Materials Project"}, {"formula": "BaAg2", "space_group": "P6/mmm", "share_of_atoms": 0.333, "formation_energy_eV_per_atom": -0.291, "structure_is_from": "the Materials Project"}], "energy_above_that_mixture_meV_per_atom": 88}, "structure": {"cell": {"a": 11.621, "b": 5.145, "c": 9.983, "beta": 102.14}, "sites": [["Ba", "2a", 0, 0, 0], ["Ba", "4i", 0.3852, 0, 0.3041], ["Ag", "4i", 0.3171, 0, 0.6608], ["In", "4i", 0.115, 0, 0.4267], ["In", "4i", 0.2833, 0, 0.9284]], "relaxed_in": "r²SCAN", "before_relaxation": {"source": "a calculated one from the Alexandria database", "space_group": "C2/m", "cell": {"a": 11.667, "b": 5.221, "c": 10.013, "beta": 102.46}, "sites": [["Ba", "2a", 0, 0, 0], ["Ba", "4i", 0.3817, 0, 0.3045], ["Ag", "4i", 0.3182, 0, 0.6578], ["In", "4i", 0.1099, 0, 0.4251], ["In", "4i", 0.2844, 0, 0.9279]]}}, "notes_on_the_results": {"notes": ["Another structure of this formula, one from Alexandria in space group C2/m too but with its atoms arranged differently, lies 47 meV per atom below the crystal. That structure has a formation energy of −0.492 eV per atom and 31.8 Å³ per atom, and is listed with 9 atoms in its primitive cell. On its own mesh of k-points, that structure's gap is zero in r²SCAN.", "The BaAg₂ in the mixture lies 7 meV per atom below a measured form, which is in space group Imma (COD 2009180).", "No moments survive from a start with parallel spins."]}, "run_times": {"relaxation_and_ground_state": ["The learned potential PET-MAD, first guess at the structure, which DFT may not use (9 atoms): 8 s on 4 vCPUs (AMD EPYC).", "r²SCAN single point, 2 runs (9 atoms): 18 s (120 k-points, light settings) and 38 s (36 k-points, spin-polarised) on 4 vCPUs (Intel Xeon).", "r²SCAN single point, 2 runs (9 atoms): 13 s (120 k-points, spin-polarised, light settings) and 17 s (300 k-points) on 16 vCPUs (Intel Xeon).", "r²SCAN relaxation (9 atoms, 144 k-points, 8 steps): 38 s on 16 vCPUs (Intel Xeon).", "r²SCAN single point with band energies (9 atoms, 180 k-points, bands at 229 k-points): 22 s on 16 vCPUs (Intel Xeon).", "Together these used 28 vCPU-minutes."]}}